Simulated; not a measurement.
{"property": "binding of a point defect to a dislocation", "host": "ZnS", "host_structure": "zinc-blende", "dislocation": "perfect screw dislocation", "burgers_vector": "1/2⟨110⟩, 3.81 Å long", "line": "⟨110⟩", "form": "shuffle set, in the middle of a six-membered ring (rings as seen along the line)", "defect": "O in place of S", "series": ["Substitutes for S, and its vacancy, at the perfect screw dislocation (shuffle set) in ZnS, by defect", "O in place of S at the dislocations of ZnS, by dislocation"], "definition": "The defect's energy in the perfect crystal less that at its best place found at the core, each over the same cell without it, so that a positive value means attraction. The defect is defined by the atoms added and removed, and may take any shape. The main value has the Fermi level at the middle of each method's own gap, and on each side the charge that HSE06 makes stable there, among those found. The cores' own bands keep their filling.", "cell": "A periodic cell of 576 atoms, 15.2 Å long along the line, has two straight dislocations of opposite sign. Each lies 19 Å from the nearest other, and the cell was strained to cancel its mean stress, except along the line. They were begun undissociated, and the cell is too small for widely split partials. One dislocation takes the defect.", "method": "Plane-wave PAW DFT in our DFT code, at 0 K, with no vibrations or spin–orbit coupling. Every run has a cutoff of 330 eV (the middle of its fade, and below the program's default for many elements) and Gaussian smearing of 0.01 eV. r²SCAN relaxed the structures, at its own lattice. The values in HSE06 and a dielectric-dependent r²SCAN hybrid (18.4% exact exchange, which is 1/ε∞ in r²SCAN) are single points on those. Each supercell's energy follows our DFT code's search for lower electronic states, magnetic ones included. The reference is a perfect supercell of 576 atoms with the same length along the line. Forces are under 0.02 eV/Å, at the k-point (¼, ¼, ¼). Charged cells have Kumagai and Oba's correction, with r²SCAN's static permittivity (a mean of 8.5), and the two cells are aligned by the potential at the atoms farthest from the cores. A charge counts only where our own test finds its carriers bound to the defect, and not spread through the cell or along a core. A carrier that only a hybrid's own relaxation would trap is missed.", "search": "At the core the learned potential PET-MAD made 56 relaxations, from unlike sites and from random leaps. At each charge of the main search another learned potential relaxed 32 starts. DFT relaxed 18 structures: the lowest of those and some sites picked for their strain or bonding, and at other charges its own lowest and some with a bond opened. The perfect crystal was searched likewise, with 5 in DFT.", "known_errors": "This kind of calculation missed its small check against measurements. In Si, r²SCAN binds neutral O 44% and neutral B 90% more strongly than measured, and neutral Au 53% more weakly, though measurements average over sites. A weaker check of sites, mostly against images of nitride alloys, passed with 9 of 10: in eight cases in GaN, AlN and diamond (four from one experiment) r²SCAN puts the solute on the observed side of the core, as its size alone would, and in GaN it picks the dislocation that gathers more Al, but not the one that gathers more Mg. Binding energies in other hosts, and the charge levels, are unchecked. In 15 repeats, a cell with 1.8 times the atoms changed r²SCAN's binding by 0.025 eV (3%) on average, and by up to 0.08 eV (20%) for a charged dopant in GaAs. In 5, a longer line changed it by 0.016 eV (1%) on average. In 29 random cases, two searches from different seeds, one twice as wide and neither with exchanges of atoms, gave main values within 0.05 eV in 25. For a vacancy and an interstitial in SiC they differed by 0.6 and 0.7 eV (19 and 66%). In 6 cases the energy at some charge differed by over 0.1 eV, so the other charges and the levels are less sure. On 67 bindings in 14 semiconductors, r²SCAN in VASP differed by 0.024 eV (2%) on average, and at most by 0.18 eV (43%), for Cu in InP. That leaves out five in which VASP ended in another spin state, and those in which it gave no value. In 58 tests of r²SCAN, PBEsol and RPBE on small cells, these settings gave forces within 0.5% of those at 600 eV with the default cores.", "doubts": ["Some of these results are doubtful; see the notes after them."], "charge": {"at_the_core": 0, "in_the_perfect_crystal": 0}, "binding_energy_eV": {"r²SCAN": 0.54, "HSE06": 0.34, "dielectric-dependent r²SCAN hybrid": 0.5}, "agreement": "All find attraction. They span 0.20 eV, or 43% of their mean size.", "second_code": {"about": "r²SCAN single points on the same structures and k-points, in VASP at 520 eV with its own PAW files and from the same starting moments, with the charge 0 on both sides.", "binding_eV": {"VASP": 0.54, "our DFT code": 0.54}}, "by_charge": {"+2": {"r²SCAN at the core": "3 Zn at 1.85–1.94 Å, 0.0 μB", "r²SCAN in the perfect crystal": "leaves holes in a band"}, "+1": {"r²SCAN at the core": "3 Zn at 1.84–1.94 Å, 1.0 μB", "r²SCAN in the perfect crystal": "not calculated"}, "0": {"r²SCAN at the core": "3 Zn at 1.84–1.93 Å, 0.0 μB", "r²SCAN in the perfect crystal": "4 Zn at 2.05 Å, 0.0 μB", "binding_eV": {"r²SCAN": 0.54, "HSE06": 0.34}}, "−1": {"r²SCAN at the core": "3 Zn at 1.88–1.90 Å, 1.0 μB", "r²SCAN in the perfect crystal": "4 Zn at 2.03–2.04 Å, 1.0 μB, and metastable, as freeing carriers to a band gains 0.25 eV"}, "−2": {"r²SCAN at the core": "3 Zn at 1.87–1.90 Å, 0.0 μB", "r²SCAN in the perfect crystal": "leaves electrons in a band"}}, "charge_levels": {"about": "Transitions between the charges that count, in eV above the perfect crystal's valence edge, so with no shallow, hydrogen-like ones. HSE06 has only the charges that r²SCAN makes stable in or near its gap, at the core or in the crystal. The core's are given only within the window in which the clean core stays neutral, as judged by the clean array's bands and by opening a bond to trap two carriers. Here it's narrowed by a deeper trap, which separate runs found by relaxing a guest's charged form without the guest.", "r²SCAN": {"crystal's_gap": 2.71, "in_the_perfect_crystal": "none found", "window": [0.12, 2.52], "at_the_core": {"0/−2": 2.4}, "binding_eV_with_the_Fermi_level_at_the_window's_ends": [0.54, 0.77]}, "HSE06": {"crystal's_gap": 3.38, "in_the_perfect_crystal": "none found", "window": [0.43, 3.19], "at_the_core": {"+2/0": 0.56, "0/−2": 2.96}, "binding_eV_with_the_Fermi_level_at_the_window's_ends": [0.6, 0.81]}}, "by_place": {"about": "r²SCAN's binding at each unlike place that it relaxed, with the charge 0 there and in the perfect crystal.", "columns": ["x from the core's middle (Å)", "y", "the clean site's volume (% over the crystal's)", "nearest atoms", "binding (eV)"], "rows": [[-0.5, -1.9, 0.5, "3 Zn at 1.84–1.93 Å", 0.54], [1.6, 1.2, 0.3, "3 Zn at 1.84–1.94 Å", 0.53], [2.6, -1.7, -2.6, "4 Zn at 2.03–2.08 Å", 0.11], [-2.2, 1.6, 1.0, "4 Zn at 1.98–2.09 Å", 0.05], [-10.9, 7.6, 0.0, "4 Zn at 2.05 Å", 0.0, "between the dislocations"]]}, "structures_in_r²SCAN": {"about": "Of the main states. Atoms are given in Å from the guest, with z along the line, and at the core y normal to {111}. The crystal's nearest neighbours are 2.33 Å apart. A Löwdin charge depends on its basis, and suits only a comparison of the two places.", "clean_core": {"period_ang": 3.81, "in_7.62_ang_of_line": {"rings_of_3_4_5_or_7_atoms": {}, "atoms_without_their_four_usual_neighbours": {}}, "shortest_and_longest_bonds_ang": {"Zn–S": [2.28, 2.53]}, "least_and_greatest_bond_angle_deg": [91, 132]}, "at_the_core": {"ang_from_the_core's_middle": 1.9, "clean_site's_Voronoi_volume_percent_over_the_crystal's": 0.5, "clean_site's_neighbours": {"Zn": 4}, "electron's_potential_energy_at_the_clean_site_over_the_far_atoms'_eV": 0.08, "nearest_atoms": "3 Zn at 1.84–1.93 Å", "ang_off_its_site": 0.82, "host_atoms_that_moved_over_0.3_bonds": 3, "Lowdin_charge_e": -1.27, "moment_added_to_the_cell_muB": 0.0, "atoms": ["O 0.00 0.00 0.00", "Zn -1.50 1.01 0.38", "Zn -0.15 -1.90 -0.25", "Zn 1.68 0.74 0.60", "S 2.96 0.12 -1.38", "S -0.08 0.17 3.34", "S 0.89 -2.92 1.65", "S -1.58 3.29 -0.05", "S 0.85 -2.89 -2.12", "S -2.39 -2.77 -0.68", "S -3.64 0.26 0.77", "S 1.70 3.14 1.25", "Zn 1.86 0.91 -3.24", "S 3.06 0.12 2.39", "Zn -0.21 -2.12 3.53", "Zn 0.64 4.03 -0.58", "Zn 3.05 -2.17 -1.77", "S -0.10 0.15 -4.14", "Zn -1.86 1.26 -3.51"]}, "in_the_perfect_crystal": {"nearest_atoms": "4 Zn at 2.05 Å", "ang_off_its_site": 0.0, "host_atoms_that_moved_over_0.3_bonds": 0, "Lowdin_charge_e": -1.24, "moment_added_to_the_cell_muB": 0.0, "relaxation_volume_from_the_cell's_pressure_ang3": -19.0, "atoms": ["O 0.00 0.00 0.00", "Zn 1.93 0.68 0.00", "Zn 0.00 -2.05 0.00", "Zn -0.96 0.68 1.68", "Zn -0.96 0.68 -1.68", "S 1.07 -3.04 1.86", "S -3.22 0.00 1.86", "S 1.07 -3.04 -1.86", "S -3.22 0.00 -1.86", "S -1.07 3.04 1.86", "S 3.22 0.00 1.86", "S 3.22 0.00 -1.86", "S -1.07 3.04 -1.86", "S -2.15 -3.04 0.00", "S 2.15 3.04 0.00", "S 0.00 0.00 3.73", "S 0.00 0.00 -3.73"]}}, "notes_on_the_results": {"doubts": ["Atoms over two bonds from the defect moved by up to 0.8 Å, so the core has shifted or been rebuilt, and the value holds for one defect in each 15 Å of line."]}, "run_times": ["r²SCAN relaxation of the host alone in the dipole's cell, with a search for lower electronic states, in our DFT code (576 atoms): 40 s on one H100.", "a search of a defect's sites and shapes, with the learned potential PET-MAD, 2 runs (576 atoms): 183 to 265 s each on 16 vCPUs (AMD EPYC).", "r²SCAN relaxation of the defect in the dipole's cell, with a search for lower electronic states, in our DFT code, 18 runs (576 atoms): 40 to 125 s each on one H100.", "relaxations with a learned potential, and not DFT, 9 runs (576 atoms): 4 to 8 s each on one shared H100.", "r²SCAN relaxation of the host after the guest has left, in the dipole's cell, with a search for lower electronic states, in our DFT code, 5 runs (576 atoms): 43 to 58 s each on one H100.", "HSE06 single point of the defect in the dipole's cell, with a search for lower electronic states, in our DFT code, 3 runs (576 atoms): 96 to 100 s each on one H100.", "HSE06 single point of the host alone in the dipole's cell, with a search for lower electronic states, in our DFT code (576 atoms): 89 s on one H100.", "r²SCAN relaxation of carriers that the clean core traps, in the dipole's cell, with a search for lower electronic states, in our DFT code, 2 runs (576 atoms): 45 to 57 s each on one H100.", "dielectric-dependent r²SCAN hybrid single point of the defect in the dipole's cell, with a search for lower electronic states, in our DFT code (576 atoms): 136 s on one H100.", "dielectric-dependent r²SCAN hybrid single point of the host alone in the dipole's cell, with a search for lower electronic states, in our DFT code (576 atoms): 123 s on one H100.", "r²SCAN relaxation of the host alone in the perfect supercell, with a search for lower electronic states, in our DFT code (576 atoms): 36 s on one H100.", "r²SCAN relaxation of the defect in the perfect supercell, with a search for lower electronic states, in our DFT code, 5 runs (576 atoms): 42 to 60 s each on one H100.", "HSE06 single point of the defect in the perfect supercell, with a search for lower electronic states, in our DFT code, 2 runs (576 atoms): 96 to 105 s each on one H100.", "HSE06 single point of the host alone in the perfect supercell, with a search for lower electronic states, in our DFT code (576 atoms): 92 s on one H100.", "dielectric-dependent r²SCAN hybrid single point of the defect in the perfect supercell, with a search for lower electronic states, in our DFT code (576 atoms): 126 s on one H100.", "dielectric-dependent r²SCAN hybrid single point of the host alone in the perfect supercell, with a search for lower electronic states, in our DFT code (576 atoms): 130 s on one H100."]}